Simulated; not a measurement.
{"formula": "Fe2Al9", "space_group": "P2_1/c", "property": "magnetic moments under pressure", "method": {"name": "r²SCAN, from cells of slightly less and more volume with the shape and atoms relaxed, at 0 K", "program": "dft", "known_error": "In our tests of r²SCAN on three strongly magnetic metals, the net moment's fall with pressure was within 12% of the measured one in two of them, but three times too small in YFe₂, and in 29 crystals whose d ln m/d ln V was 1 or more, another meta-GGA found no magnetic order in half, and typically differed by a factor of two in the rest."}, "notes": ["The remaining notes are on the crystal's structure and ground state.", "r²SCAN puts the magnetic metals Cr, Fe and Co too low in energy beside many of their compounds, so one that has been made can seem unstable, most of all where that element is among its competing phases."], "caution": "Some of these results are doubtful; see the notes after them.", "structure": {"cell": {"a": 6.089, "b": 6.326, "c": 8.601, "beta": 95.08}, "sites": [["Fe", "4e", 0.263, 0.1173, 0.834], ["Al", "2a", 0, 0, 0], ["Al", "4e", 0.0755, 0.6928, 0.2247], ["Al", "4e", 0.2212, 0.1196, 0.5454], ["Al", "4e", 0.3906, 0.6875, 0.4941], ["Al", "4e", 0.4178, 0.0471, 0.2703]], "relaxed_in": "r²SCAN", "starting_structure": "a calculated one from the Materials Project"}, "values": {"log_moment_slope_with_log_volume": 5.82, "hydrostatic_bulk_modulus_GPa": 99.7}, "ground_state": {"method": "r²SCAN", "program": "dft", "energy_above_hull_meV_per_atom": 35, "magnetic_order": "ferromagnetic", "kind_of_order_is_decided_in_this_method": false}, "notes_on_the_results": {"notes": ["With 2% less and more volume (steps of 0.02 in ln V), and the shape and atoms relaxed, in the same magnetic order, the pressure changes by +2.10 and −1.89 GPa, which is a bulk modulus of 99.7 GPa. Each 1% of volume changes a by 0.40%, b by 0.22% and c by 0.36%, and the angles too.", "The integral of the spin density's size, which is 0.13 μB per atom, changes by −13.08% when squeezed and by +10.18% when stretched, so d ln m/d ln V is 5.82. The net moment changes by −0.096 and +0.063 μB per formula unit.", "Its elastic constants didn't settle whether the structure is mechanically stable, and these results are for it with its symmetry kept.", "The remaining notes are on the crystal's structure and ground state.", "The magnetic order is undecided, since the lowest states are too close to rank with confidence. DFT often gives a metal weak moments that the real one lacks, so this one's may not be real."]}, "run_times": {"this_property": ["r²SCAN relaxation in a fixed cell, 9 runs (22 atoms, 280 k-points, spin-polarised): from 87 s (2 steps) to 4.6 min (4 steps) on 16 vCPUs, summing to 25 min."]}}